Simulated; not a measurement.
{"series": "On fluorinated β-Ga₂O₃(010), with 11.6 F per nm², AlCl(CH₃)₂ hands one Cl after another to one Ga atom", "what_changes": "the number that the atom has already", "about": "These values are gathered from the members' own records, and the series may have further members that aren't given here. A pair of members is compared in the methods that have both. The methods disagree on it if two put it in opposite orders, each by more than any stated margin, and it's otherwise too close to tell if one is within that margin. Signs are counted likewise. A percentage is null where the mean size is within the margin. Agreement between methods doesn't show that they're right.", "quantities": [{"quantity": "the saddle's energy from the gas, in eV", "methods_and_checks": ["A model of a step in thermal atomic layer etching. Materials and reagents are varied systematically, so this pair needn't be a known or workable etch. A star marks what is bound to the surface. Each gas is the one written molecule, though some would condense or form dimers, as those of Al and Ga do strongly. Plane-wave PAW DFT on slabs in the DFT code, with no zero-point terms. A learned potential proposed the structures, r²SCAN+rVV10 converged them, and any other method is a single point on those. This sort missed our check against the temperatures at which chlorosilanes begin to exchange Cl for F on fluoride powders, which tests only an order. Over 14 cases, the path's highest point over the free reagent in r²SCAN+rVV10 put 16 of 22 like pairs (73%) in the measured order, where the mark was 75% and chance gives 50%. No other reagent or sort of surface was tested. Si(CH₃)₄, which doesn't react, lay above SiCl₄ on 5 of the 5 fluorides that have both values, where the mark was 5 of 6. No single step's measured barrier was found. RPBE has no dispersion term, so can put a state that dispersion binds, as it does a large adsorbed molecule, far too high. The methods' agreement is therefore also counted without it. A search with twice the effort and another seed led DFT to a highest saddle or a product over 0.1 eV lower in 8 of 28 repeated cases (by up to 1.19 eV), and to another sort of outcome in 3. On bare oxides alone, it found a lower one in 4 of 7. "], "members": [{"member": "0", "note": "F* + AlCl(CH₃)₂ → Cl* + AlF(CH₃)₂. Al goes to a terminal F that isn't bonded to that Ga atom. The Al–F bond is already made at the path's start, and its forming may have a barrier. In r²SCAN+rVV10 this path's own products lie 1.4 eV above the saddle. Once the gas had left, the ligand moved to another atom. It's on the prepared surface, which can rebuild to a lower form.", "r²SCAN+rVV10": -1.97, "HSE06-D3(BJ)": -1.82, "rev-vdW-DF2": -1.6, "RPBE": -0.34, "ωB97M-V": -1.96}, {"member": "1", "note": "F* + AlCl(CH₃)₂ → Cl* + AlF(CH₃)₂. Al goes to a terminal F that isn't bonded to that Ga atom. The Al–F bond is already made at the path's start, and its forming may have a barrier. In r²SCAN+rVV10 this path's own products lie 1.1 eV above the saddle. Other bonds have also changed by the path's end. Once the gas had left, the ligand moved to another atom. It's on the prepared surface, which can rebuild to a lower form. Its own record lists a doubt.", "r²SCAN+rVV10": -1.67, "HSE06-D3(BJ)": -1.53, "rev-vdW-DF2": -1.3, "RPBE": -0.02, "ωB97M-V": -1.67}, {"member": "2", "note": "F* + AlCl(CH₃)₂ → Cl* + AlF(CH₃)₂. Al goes to a terminal F that isn't bonded to that Ga atom. The Al–F bond is already made at the path's start, and its forming may have a barrier. In r²SCAN+rVV10 this path's own products lie 0.9 eV above the saddle. Other bonds have also changed by the path's end. Once the gas had left, the ligand moved to another atom. It's on the prepared surface, which can rebuild to a lower form. The forms with several ligands are from one search alone. Its starting surface may be metastable. Its own record lists a doubt.", "r²SCAN+rVV10": -1.49, "HSE06-D3(BJ)": -1.34, "rev-vdW-DF2": -1.14, "RPBE": 0.22, "ωB97M-V": -1.49}], "agreement": {"margin": 0.03, "all methods but RPBE": {"on_each_member's_sign": {"agree": 3, "disagree": 0}, "on_each_pair's_order": {"agree": 3, "disagree": 0}}, "all methods": {"on_each_member's_sign": {"agree": 1, "disagree": 1, "too_close_to_tell": 1}, "on_each_pair's_order": {"agree": 3, "disagree": 0}}, "HSE06-D3(BJ) against r²SCAN+rVV10": {"on_each_member's_sign": {"agree": 3, "disagree": 0}, "on_each_pair's_order": {"agree": 3, "disagree": 0}, "mean_difference": 0.147, "mean_absolute_difference_as_percent_of_the_mean_size": 8.6, "mean_absolute_difference_in_changes_between_members_as_percent_of_their_mean_size": 2.1}, "rev-vdW-DF2 against r²SCAN+rVV10": {"on_each_member's_sign": {"agree": 3, "disagree": 0}, "on_each_pair's_order": {"agree": 3, "disagree": 0}, "mean_difference": 0.363, "mean_absolute_difference_as_percent_of_the_mean_size": 21.2, "mean_absolute_difference_in_changes_between_members_as_percent_of_their_mean_size": 4.2}, "ωB97M-V against r²SCAN+rVV10": {"on_each_member's_sign": {"agree": 3, "disagree": 0}, "on_each_pair's_order": {"agree": 3, "disagree": 0}, "mean_difference": 0.00333, "mean_absolute_difference_as_percent_of_the_mean_size": 0.2, "mean_absolute_difference_in_changes_between_members_as_percent_of_their_mean_size": 2.1}, "RPBE against r²SCAN+rVV10": {"on_each_member's_sign": {"agree": 1, "disagree": 1, "too_close_to_tell": 1}, "on_each_pair's_order": {"agree": 3, "disagree": 0}, "mean_difference": 1.66, "mean_absolute_difference_as_percent_of_the_mean_size": 97.3, "mean_absolute_difference_in_changes_between_members_as_percent_of_their_mean_size": 16.7}}}, {"quantity": "the reaction energy, in eV", "methods_and_checks": ["A model of a step in thermal atomic layer etching. Materials and reagents are varied systematically, so this pair needn't be a known or workable etch. A star marks what is bound to the surface. Each gas is the one written molecule, though some would condense or form dimers, as those of Al and Ga do strongly. Plane-wave PAW DFT on slabs in the DFT code, with no zero-point terms. A learned potential proposed the structures, r²SCAN+rVV10 converged them, and any other method is a single point on those. This sort missed our check against the temperatures at which chlorosilanes begin to exchange Cl for F on fluoride powders, which tests only an order. Over 14 cases, the path's highest point over the free reagent in r²SCAN+rVV10 put 16 of 22 like pairs (73%) in the measured order, where the mark was 75% and chance gives 50%. No other reagent or sort of surface was tested. Si(CH₃)₄, which doesn't react, lay above SiCl₄ on 5 of the 5 fluorides that have both values, where the mark was 5 of 6. No single step's measured barrier was found. RPBE has no dispersion term, so can put a state that dispersion binds, as it does a large adsorbed molecule, far too high. The methods' agreement is therefore also counted without it. A search with twice the effort and another seed led DFT to a highest saddle or a product over 0.1 eV lower in 8 of 28 repeated cases (by up to 1.19 eV), and to another sort of outcome in 3. On bare oxides alone, it found a lower one in 4 of 7. "], "members": [{"member": "0", "note": "F* + AlCl(CH₃)₂ → Cl* + AlF(CH₃)₂. It's on the prepared surface, which can rebuild to a lower form. The surface after is in the lowest form that was found with the ligand on that atom, and not the path's own.", "r²SCAN+rVV10": -0.6, "rev-vdW-DF2": -0.63, "RPBE": -0.43, "HSE06-D3(BJ)": -0.68, "ωB97M-V": -0.6}, {"member": "1", "note": "F* + AlCl(CH₃)₂ → Cl* + AlF(CH₃)₂. Once the gas had left, the ligand moved to another atom. A first search with the ligand held on the reacting atom put it 0.3 eV higher in r²SCAN+rVV10. It's on the prepared surface, which can rebuild to a lower form. Its own record lists a doubt.", "r²SCAN+rVV10": -0.54, "HSE06-D3(BJ)": -0.59, "rev-vdW-DF2": -0.57, "RPBE": -0.4, "ωB97M-V": -0.59}, {"member": "2", "note": "F* + AlCl(CH₃)₂ → Cl* + AlF(CH₃)₂. Once the gas had left, the ligand moved to another atom. A first search with the ligand held on the reacting atom put it 1.3 eV higher in r²SCAN+rVV10. It's on the prepared surface, which can rebuild to a lower form. The forms with several ligands are from one search alone. Its starting surface may be metastable. Its own record lists a doubt.", "r²SCAN+rVV10": -0.55, "HSE06-D3(BJ)": -0.6, "rev-vdW-DF2": -0.58, "RPBE": -0.4, "ωB97M-V": -0.6}], "agreement": {"margin": 0.03, "all methods but RPBE": {"on_each_member's_sign": {"agree": 3, "disagree": 0}, "on_each_pair's_order": {"agree": 0, "disagree": 0, "too_close_to_tell": 3}}, "all methods": {"on_each_member's_sign": {"agree": 3, "disagree": 0}, "on_each_pair's_order": {"agree": 0, "disagree": 0, "too_close_to_tell": 3}}, "rev-vdW-DF2 against r²SCAN+rVV10": {"on_each_member's_sign": {"agree": 3, "disagree": 0}, "on_each_pair's_order": {"agree": 2, "disagree": 0, "too_close_to_tell": 1}, "mean_difference": -0.03, "mean_absolute_difference_as_percent_of_the_mean_size": 5.3, "mean_absolute_difference_in_changes_between_members_as_percent_of_their_mean_size": 0.0}, "HSE06-D3(BJ) against r²SCAN+rVV10": {"on_each_member's_sign": {"agree": 3, "disagree": 0}, "on_each_pair's_order": {"agree": 2, "disagree": 0, "too_close_to_tell": 1}, "mean_difference": -0.06, "mean_absolute_difference_as_percent_of_the_mean_size": 10.7, "mean_absolute_difference_in_changes_between_members_as_percent_of_their_mean_size": 50.0}, "ωB97M-V against r²SCAN+rVV10": {"on_each_member's_sign": {"agree": 3, "disagree": 0}, "on_each_pair's_order": {"agree": 0, "disagree": 0, "too_close_to_tell": 3}, "mean_difference": -0.0333, "mean_absolute_difference_as_percent_of_the_mean_size": 5.9, "mean_absolute_difference_in_changes_between_members_as_percent_of_their_mean_size": 83.3}, "RPBE against r²SCAN+rVV10": {"on_each_member's_sign": {"agree": 3, "disagree": 0}, "on_each_pair's_order": {"agree": 0, "disagree": 0, "too_close_to_tell": 3}, "mean_difference": 0.153, "mean_absolute_difference_as_percent_of_the_mean_size": 27.2, "mean_absolute_difference_in_changes_between_members_as_percent_of_their_mean_size": 50.0}}}]}